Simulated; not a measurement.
{"formula": "SrFeOSe", "space_group": "Cmc2_1", "property": "relaxed structure and formation energy", "method": {"name": "r²SCAN", "program": "dft", "known_error": "On compounds other than oxides and halides in our tests, it missed measured formation enthalpies by 0.06 eV per atom and volumes by 1.6% on average. Its competing phases and elements may have used any of our builds. Put on one zero, their energies agreed within 0.13 meV per atom in nine of ten, but about one magnetic run in fifty ended in another state."}, "notes": ["A learned potential took the relaxation's first steps, and DFT finished it. No distortion of lower symmetry was looked for, except any that an order of spins or orbitals brings, so the crystal may be unstable against one.", "The hull is built from a list of measured and predicted phases of these elements, in the same method. Most of those were relaxed by a learned potential and then loosely by DFT, which in a few left the potential's cell as it was.", "In our tests the cohesive energies of 22 transition metals missed by 0.4 eV per atom on average, and a compound carries its elements' errors in proportion.", "Our list of phases has no other structure of this formula, so none was compared.", "r²SCAN can choose the wrong magnetic order, or give one to a crystal that really has none.", "r²SCAN puts the magnetic metals Cr, Fe and Co too low in energy beside many of their compounds, so this crystal's energy above the hull may be too high."], "caution": "Some of these results are doubtful; see the notes after them.", "values": {"formation_energy_eV_per_atom": -1.828, "energy_above_hull_meV_per_atom": 77, "cohesive_energy_eV_per_atom": 4.78, "band_gap_eV": 1.28, "gap_is_direct": false, "least_direct_gap_eV": 1.36, "density_g_per_cm3": 4.74, "volume_Å3_per_atom": 20.88, "magnetic_order": "antiferromagnetic", "kind_of_order_is_decided_in_this_method": true, "net_moment_μB_per_formula_unit": 0.0, "dimensions_of_bonding": 3, "is_polar": true, "nearest_neighbours_Å": {"Fe–O": 1.89, "Sr–O": 2.48, "Fe–Se": 2.59}, "neighbours": {"Sr": "2 O at 2.48 Å (114° apart) and 4 Se (1 at 3.07, 1 at 3.08 and 2 at 3.21 Å) [SrO₂Se₄ octahedron, angles 78 to 114°]", "Fe": "2 O at 1.89 and 1.90 Å (136° apart) and 2 Se at 2.59 Å [FeO₂Se₂ tetrahedron, angles 103 to 136°]", "O": "2 Fe at 1.89 and 1.90 Å (122° apart) and 2 Sr at 2.48 Å", "Se": "2 Fe at 2.59 Å (107° apart) and 4 Sr (1 at 3.07, 1 at 3.08 and 2 at 3.21 Å)"}, "shortest_distances_of_other_pairs_Å": {"Fe–Fe": 3.32, "Sr–Fe": 3.47}, "lowest_mixture_of_other_formulas": [{"formula": "SrSe", "space_group": "Fm-3m", "share_of_atoms": 0.5, "formation_energy_eV_per_atom": -2.376, "structure_is_from": "the Materials Project"}, {"formula": "Fe3O4", "space_group": "Fd-3m", "share_of_atoms": 0.438, "formation_energy_eV_per_atom": -1.639, "structure_is_from": "the Materials Project"}, {"formula": "Fe", "share_of_atoms": 0.062}], "energy_above_that_mixture_meV_per_atom": 77}, "structure": {"cell": {"a": 4.148, "b": 13.103, "c": 6.147}, "sites": [["Sr", "4a", 0, 0.1618, 0], ["Fe", "4a", 0, 0.4524, 0.1195], ["O", "4a", 0, 0.4353, 0.4264], ["Se", "4a", 0, 0.1514, 0.5003]], "relaxed_in": "r²SCAN", "before_relaxation": {"source": "a calculated one from the Open Quantum Materials Database", "space_group": "Cmc2_1", "cell": {"a": 4.106, "b": 13.571, "c": 6.208}, "sites": [["Sr", "4a", 0, 0.1657, 0], ["Fe", "4a", 0, 0.4542, 0.1263], ["O", "4a", 0, 0.4306, 0.4396], ["Se", "4a", 0, 0.151, 0.4971]]}}, "notes_on_the_results": {"notes": ["Through its 2 O and 4 Se, Sr shares edges with 6 Sr and 3 Fe, and corners with 2 Sr (Sr–Se–Sr 175°) and 6 Fe. Through its 2 O and 2 Se, Fe shares edges with 3 Sr, and corners with 6 Sr and 4 Fe (Fe–O/Se–Fe 107 to 122°).", "The formation energy is relative to fcc Sr (ferromagnetic in r²SCAN, unlike the real metal; the moments lower that metal by about 8 meV per Sr atom), ferromagnetic bcc Fe, O₂ molecules and trigonal Se.", "The band gap is indirect, from a point near k = (0.17, 1, 0) to Γ. The least direct gap lies at Γ. Here k is in the reciprocal axes of the conventional cell.", "Without a U, the gap in r²SCAN of a compound with moments on an open d shell can be several times too narrow."]}, "run_times": {"relaxation_and_ground_state": ["The learned potential PET-OMat, first guess at the structure, which DFT may not use (8 atoms): 11 s on 4 vCPUs (AMD EPYC).", "r²SCAN single point, 11 runs: from 10 s (8 atoms, 144 k-points, light settings) to 35 s (8 atoms, 288 k-points, spin-polarised) on 4 vCPUs (AMD EPYC), summing to 4.1 min.", "r²SCAN single point, 5 runs (16 atoms, spin-polarised, light settings): from 11 s (72 k-points) to 19 s (96 k-points) on 16 vCPUs (AMD EPYC), summing to 69 s.", "r²SCAN relaxation, 2 runs (8 atoms, spin-polarised): 10 s (72 k-points, 5 steps) and 16 s (144 k-points, 6 steps) on 16 vCPUs (AMD EPYC).", "r²SCAN single point with band energies, 2 runs (8 atoms, 216 k-points, spin-polarised): 18 s (bands at 21 k-points) and 22 s (bands at 111 k-points) on 16 vCPUs (AMD EPYC).", "Together these used 53 vCPU-minutes."]}}